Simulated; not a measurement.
{"formula": "CuSnO(AsO4)", "space_group": "C2/c", "property": "lattice thermal conductivity", "of": {"temperature_K": 300}, "method": {"name": "harmonic phonons by finite displacements in r²SCAN", "program": "Our DFT code for the forces and phonopy 4.13 for the interpolation, with our own scripts for the force constants and sums", "known_error": "In our tests of r²SCAN, 11 of 136 crystals with a measured structure had an imaginary mode, and in 7 crystals whose lowest mode was at 20i to 73i cm⁻¹, VASP's lay within 9 cm⁻¹ of it."}, "notes": ["The electrons are smeared by 0.15 eV, which weakens any anomaly that comes from the Fermi surface.", "In a metal an imaginary mode can depend on the functional: in our test on a compound without moments, one of about 70i cm⁻¹ in r²SCAN was a real 75 in PBEsol.", "The k-points can move a metal's low modes far: in our tests a denser mesh raised one by half in one metal, and made a large imaginary one real in another.", "The values leave out spin–orbit coupling.", "The remaining notes are on the crystal's structure and ground state.", "r²SCAN binds monovalent Cu in oxides too weakly against divalent Cu and the metal, by about 0.1 eV for each Cu atom in our test against measurement. So it makes Cu₂O unstable against CuO and Cu, though the real one is stable.", "r²SCAN puts Cu's and Ag's filled d levels too high, so such a compound's gap is typically 0.8 to 1.5 eV too narrow, and can close."], "caution": "Some of these results are doubtful; see the notes after them.", "structure": {"cell": {"a": 7.63, "b": 8.387, "c": 7.572, "beta": 119.25}, "sites": [["Cu", "4e", 0, 0.3036, 0.25], ["Sn", "4a", 0, 0, 0], ["As", "4e", 0, 0.6468, 0.25], ["O", "4e", 0, 0.0764, 0.25], ["O", "8f", 0.0074, 0.2438, 0.5658], ["O", "8f", 0.1866, 0.4927, 0.85]], "relaxed_in": "r²SCAN", "starting_structure": "a calculated one from the Alexandria database"}, "values": {"conductivity_W_per_m_K": null}, "ground_state": {"method": "r²SCAN", "program": "our DFT code", "energy_above_hull_meV_per_atom": 92, "magnetic_order": "none"}, "notes_on_the_results": {"notes": ["No conductivity was calculated, since the Boltzmann equation needs every phonon to be real.", "The imaginary modes weren't calculated again with more k-points, although too few can make one where the bands are steep.", "There are imaginary modes at 6 of the 6 wavevectors that were calculated. The lowest calculated mode is 86i cm⁻¹ at Γ. It has 96% of its kinetic energy on Cu. Cu moves furthest. So the crystal, as calculated, would distort at 0 K, unless zero-point motion prevents it. Heat can make such a structure stable, which harmonic phonons can't show.", "The remaining notes are on the crystal's structure and ground state.", "Spin–orbit coupling takes the ground state's density of states at the Fermi level from 0.11 to 0.03 per eV per atom."]}, "run_times": {"this_property": ["Our DFT code, r²SCAN single point, 123 runs: from 12 s (16 atoms, 240 k-points) to 1.8 min (32 atoms, 120 k-points) on 16 vCPUs, summing to 94 min.", "phonopy, phonon spectrum and thermal properties from given force constants (16 atoms): 2 s on 4 vCPUs (AMD EPYC).", "phonopy, phonon density of states from given force constants (16 atoms): 2 s on 4 vCPUs (AMD EPYC).", "Together these used 25 vCPU-hours."]}}